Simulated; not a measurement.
{"step": "Co(CH3N(CH2)CH2CH2N(CH3)CH3)* → Co* + CH3N(CH2)CH2CH2N(CH3)CH3*", "face": "CoSi(100)", "about": "Part of a network of reactions for the thermal atomic layer deposition of CoSi on itself. The slab was cut from the crystal at rev-vdW-DF2's lattice (a = 4.419 Å), and is 7.5 Å thick, with its lowest 50% of atoms held and Co and Si outermost. In rev-vdW-DF2 it had the lowest surface energy, by only 1 to 3%, of 29 endings of 6 low-index faces that aren't polar, each in its smallest cell, at chemical potentials midway between those of the film's equilibria with its two neighbouring solids. In rev-vdW-DF2's tests of this slab with Cl, CO and an adatom, a finer k-mesh than the energies' moved an energy of adsorption by up to 0.008 eV (0.5%), a wider cell (where the site was the same) by 0.005 eV (0.3%), and more held layers by 0.01 eV (0.7%), where the percentages are of those energies' mean size. The clean slab has no moment in rev-vdW-DF2, but r²SCAN+rVV10 has a magnetic state that is 20 meV an atom lower, which isn't used.", "method": "Plane-wave PAW DFT in our DFT code. rev-vdW-DF2 made the structures and vibrations, from starts that learned potentials proposed, and r²SCAN+rVV10, optB88-vdW and RPBE are single points on those structures. optB88-vdW is close kin to rev-vdW-DF2, so their agreement shows little, and RPBE has no dispersion, so it binds large fragments too weakly. A star marks what is adsorbed. Each fragment is alone in its cell on a clean face, where a film that grows is crowded and rough. Energies are electronic, with no zero-point energy unless they say so. The slab is Co48Si48, with its lowest 48 atoms held, in a cell of 1.17 nm² by 25 Å, with a dipole correction. Its k-mesh is 2×2 shifted for structures and 3×3 for energies, which are extrapolated from a Gaussian smearing of 0.2 eV. Each energy had a search for lower electronic states. rev-vdW-DF2's also tested for a magnet, and the other methods have spin only where it found one. Wavenumbers are with the slab held still, so by the reduced mass the stretch of a bond to one of its atoms is too low, by up to about half where that atom is much the lighter. Reactants and products are each at their lowest found, and apart, from runs that aren't among those timed here. Atoms count as bonded within 1.22 times the sum of their covalent radii plus 0.1 Å, and hollows of different stacking aren't told apart.", "search": "The learned potential PET-MAD began 32 scans, and refined the lowest, which it also tried at 24 other places. Another learned potential climbed from 32 copies of the lowest tops. DFT tried 2 of the lowest paths, and a lower one may exist. Moves between sites and conformers are taken to be faster than the step. One calculator jumped between all these structures, which is the likely cause of any warning on its trajectory's energy.", "known_errors": ["Against 15 barriers of small molecules on Ru, Rh, Ir and NiAl, derived from measurements (three are those of functionals that match molecular beams, one of them RPBE), the mean absolute error was 0.41 eV (46% of the mean size) in rev-vdW-DF2, 0.50 (55%) in r²SCAN+rVV10, 0.35 (39%) in optB88-vdW and 0.16 (18%) in RPBE. On average rev-vdW-DF2 put the 7 from the gas 0.56 eV (77%) too low, the 5 splittings on the surface 0.29 eV (31%) too low and the 3 recombinations 0.28 eV (22%) too high. In rev-vdW-DF2, 29 differences between them of over 0.2 eV (0.87 on average) were 58% off, and 86% had the right sign. So rev-vdW-DF2 missed our pass mark (0.2 eV and 25%, with differences under 50% off and 85% right in sign). RPBE met it. Trends between faces are barely tested. No measured case had a halogen, a precursor or a large ligand, or was on Mo or a silicide.", "In all 26 whole reactions that were checked against tabulated enthalpies (of metal halides, carbonyls and RuO₄), all four methods put the way from the gaseous precursor to the film too far uphill, by a mean 1.6 to 1.9 eV a molecule (47% to 57% of the mean size). Their spread doesn't show this error, and how it's shared among the steps is unknown.", "A random 162 steps were searched again on PET-MAD alone, about three times as hard and from another seed. In rev-vdW-DF2 its top was over 0.1 eV lower (about 14% of a typical barrier) in 24, and that much higher in 11. Only 10 of the lower ones were converged saddles that lead to the products, and those were at most 0.5 eV lower.", "As a test of the program alone, VASP made r²SCAN+rVV10 single points on the same structures for 1099 steps of smaller fragments without spin. Its barriers differed from our DFT code's by a mean 0.004 eV (0.6% of their mean size), and by at most 0.03."], "outcome": "The top is a saddle that was converged on DFT's forces, with a negative curvature along its mode. DFT relaxations from its two sides gave the structures before and after it. Those could stop at 0.05 eV/Å, so either may be a shelf and no true minimum. It's the highest point of a path of several stages, not all of which DFT followed.", "top_above_the_reactants_eV": {"rev-vdW-DF2": 2.07, "r²SCAN+rVV10": 2.39, "optB88-vdW": 2.07, "RPBE": 2.08, "range": "0.32 eV, 15% of their mean size (0.32 eV without RPBE)"}, "reaction_energy_eV": {"rev-vdW-DF2": 0.77, "r²SCAN+rVV10": 0.96, "optB88-vdW": 0.75, "RPBE": 0.78, "range": "0.21 eV, 26% of their mean size (0.21 eV without RPBE)", "signs": "agree"}, "rates": {"about": "By transition-state theory, at kT/h over the highest in free energy of the top and the two sides, with no tunnelling, diffusion or count of equivalent paths. Where two fragments meet, a constant is per site, and is to be multiplied by both coverages. The adsorbate's atoms vibrate harmonically on a rigid slab, with imaginary modes and those under 50 cm⁻¹ raised to that, which understates the entropy of what is loosely bound.", "°C": [200, 300, 400], "forward": {"rev-vdW-DF2_zero_point_change_to_the_top_eV": -0.04, "rev-vdW-DF2_prefactor_over_the_top_at_300_°C_per_s": "4.3e+12", "log10_rate_constant_per_s": {"rev-vdW-DF2": [-9.0, -5.2, -2.5], "r²SCAN+rVV10": [-12.4, -8.0, -4.9], "optB88-vdW": [-9.0, -5.2, -2.5], "RPBE": [-9.1, -5.3, -2.6], "range": [3.4, 2.8, 2.4], "range_without_RPBE": [3.4, 2.8, 2.4]}}, "backward": {"rev-vdW-DF2_zero_point_change_to_the_top_eV": -0.06, "rev-vdW-DF2_prefactor_over_the_top_at_300_°C_per_s": "1.3e+13", "log10_rate_constant_per_s": {"rev-vdW-DF2": [-0.2, 2.2, 3.8], "r²SCAN+rVV10": [-1.6, 1.0, 2.9], "optB88-vdW": [-0.4, 2.0, 3.7], "RPBE": [-0.1, 2.2, 3.9], "range": [1.5, 1.2, 1.0], "range_without_RPBE": [1.4, 1.2, 0.9]}}}, "in_rev-vdW-DF2": {"apart": {"Co(CH3N(CH2)CH2CH2N(CH3)CH3)*": "Co to 2 Co and 2 Si; C to 1 Co", "Co*": "Co to 3 Co and 2 Si", "CH3N(CH2)CH2CH2N(CH3)CH3*": "C to 1 Si; N to 1 Co (×2)"}, "along_the_path": {"before": {"eV_against_the_top_on_the_structures_mesh": -1.25, "parting_Co1–N5_Å": 1.94, "bonded": "Co to 3 Co and 2 Si; C to 1 Co"}, "top": {"eV_against_the_top_on_the_structures_mesh": 0.0, "parting_Co1–N5_Å": 3.38, "bonded": "Co to 2 Co and 3 Si; C to 1 Co; N to 1 Co"}, "after": {"eV_against_the_top_on_the_structures_mesh": -0.8, "parting_Co1–N5_Å": 3.93, "bonded": "Co to 3 Co and 2 Si; C to 1 Co; N to 1 Co (×2)"}}, "at_the_top": {"bonds_to_the_slab_Å": {"Co1–Co(s)": [2.17, 2.68], "Co1–Si(s)": [2.32, 2.53, 2.77], "C2–Co(s)": [1.96], "N5–Co(s)": [2.17]}, "own_bonds_Å": {"C2–N5": 1.42, "N5–C6": 1.47, "N5–C10": 1.48, "C10–C13": 1.54, "Co1–H15": 1.82, "C13–N16": 1.49, "N16–C17": 1.48, "N16–C21": 1.48}, "bader_charge_e": 0.04, "bader_charges_e": {"Co1": 0.03, "C2": 0.19, "N5": -0.99, "C6": 0.31, "C10": 0.31, "C13": 0.31, "N16": -0.9, "C17": 0.29, "C21": 0.29}, "work_function_eV": {"clean": 4.79, "with_it": 3.15}, "d_band_centre_of_the_bonded_atoms_when_clean_eV": -1.15, "moment_of_the_cell_μB": 1.94, "largest_move_of_a_slab_atom_Å": 0.29, "wavenumbers_cm-1": "71i 70 80 98 118 129 158 164 195 216 229 232 281 311 318 342 345 356 454 461 485 508 511 713 761 794 863 952 976 985 994 1012 1040 1055 1075 1091 1101 1146 1184 1194 1214 1242 1284 1322 1360 1386 1390 1409 1410 1421 1426 1432 1432 1441 1444 1450 1460 2656 2848 2868 2876 2888 2901 2954 2962 2986 2996 2999 3031 3032 3035 3045", "structure_Å": "Co1 0.00 0.00 1.06; C2 0.62 4.46 1.95; H3 1.61 4.84 2.21; H4 -0.19 5.16 2.21; N5 0.41 3.11 2.33; C6 1.51 2.53 3.11; H7 2.46 2.82 2.64; H8 1.48 2.91 4.15; H9 1.47 1.43 3.11; C10 -0.94 2.79 2.84; H11 -1.09 3.34 3.80; H12 -1.66 3.20 2.11; C13 -1.24 1.30 3.08; H14 -1.24 1.10 4.17; H15 -0.40 0.64 2.72; N16 -2.53 0.80 2.52; C17 -3.63 1.68 2.99; H18 -3.57 1.81 4.09; H19 -4.59 1.22 2.74; H20 -3.59 2.66 2.49; C21 -2.78 -0.54 3.11; H22 -3.70 -0.96 2.67; H23 -2.89 -0.47 4.21; H24 -1.94 -1.21 2.87; Co(s) 0.00 -0.29 -1.09; Si(s) -1.03 1.95 -0.62; Si(s) 1.61 1.33 0.05; Si(s) -1.53 -1.74 0.03; Co(s) -2.51 0.41 0.21; Co(s) 0.53 3.56 0.21"}}, "doubts": ["Some of these results are doubtful; see the notes after them."], "notes_on_the_results": {"doubts": ["Co* has a moment, but r²SCAN+rVV10 would make the whole slab a magnet. So that method ran without spin, and its energy includes rev-vdW-DF2's change with spin, of -0.08 eV.", "The top has a moment, but r²SCAN+rVV10 would make the whole slab a magnet. So that method ran without spin, and its energy includes rev-vdW-DF2's change with spin, of -0.17 eV."]}, "run_times": ["a search for a fragment's poses with the learned potential PET-MAD (120 atoms): 1,276 s on 16 vCPUs (AMD EPYC).", "a search for a step's saddles with the learned potential PET-MAD (120 atoms): 3,405 s on 16 vCPUs (AMD EPYC).", "rev-vdW-DF2 search for a saddle and its ends in our DFT code, with the learned potential PET-MAD choosing the steps (120 atoms): 3,695 s on 16 vCPUs (AMD EPYC).", "rev-vdW-DF2 relaxation of a slab in our DFT code (96 atoms): 26 s on 16 vCPUs (AMD EPYC).", "rev-vdW-DF2 single point on a slab in our DFT code, with a search for lower electronic states, 3 runs (96 to 120 atoms): 18 to 381 s each on 16 vCPUs (AMD EPYC).", "r²SCAN+rVV10 single point on a slab in our DFT code, with a search for lower electronic states, 2 runs (96 to 120 atoms): 173 to 311 s each on 16 vCPUs (AMD EPYC).", "optB88-vdW single point on a slab in our DFT code, with a search for lower electronic states (96 atoms): 42 s on 16 vCPUs (AMD EPYC).", "RPBE single point on a slab in our DFT code, with a search for lower electronic states (96 atoms): 36 s on 16 vCPUs (AMD EPYC).", "searches for saddles and their ends with a learned potential, and not DFT (120 atoms): 50 s on one shared H100.", "rev-vdW-DF2 single point on a slab in our DFT code, with a search for lower electronic states (120 atoms): 297 s on 32 vCPUs (AMD EPYC).", "optB88-vdW single point on a slab in our DFT code, with a search for lower electronic states (120 atoms): 719 s on 32 vCPUs (AMD EPYC).", "RPBE single point on a slab in our DFT code, with a search for lower electronic states (120 atoms): 567 s on 32 vCPUs (AMD EPYC).", "rev-vdW-DF2 force constants of an adsorbate by finite differences in our DFT code, 4 runs (120 atoms): 1,737 to 3,493 s each on 16 vCPUs (AMD EPYC)."]}